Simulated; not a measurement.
{"molecule": "RuF(CO)", "what": "How carbonylfluororuthenium ionises, takes up an electron and breaks into ions, in the gas", "formula": "CFORu", "ligands": {"CO": "carbonyl"}, "about": "Each species is calculated as one molecule in vacuum, in its lowest form found. Molecules are chosen to fill series, and some have never been made.", "series": ["The ions of MF(CO), in the gas", "The ions of Ru(CO)X, in the gas", "The ions of RuFₙ(CO), in the gas", "The ions of RuF(CO)ₙ, in the gas", "Ions by the loss of F from MF(CO), in the gas", "Ions by the loss of X from Ru(CO)X, in the gas", "Ions by the loss of F from RuF(CO)ₙ, in the gas", "Ions by the loss of CO from MF(CO), in the gas", "Ions by the loss of CO from Ru(CO)X, in the gas", "Ions by the loss of CO from RuFₙ(CO), in the gas", "Ions by the loss of CO from RuF(CO)ₙ, in the gas"], "method": {"program": "PySCF 2.15.1, with density fitting. Our own code converges most of its orbitals, by direct minimisation, moves the atoms, and does some of its sums in a faster order.", "structures": "Relaxed in ωB97X-D3(BJ) and def2-TZVP (def2-SVP on C and H past 12 atoms), with core potentials beyond Kr, and with diffuse s and p functions for an anion. Differences of its forces gave the harmonic vibrations. Hirshfeld's charges and spins rest on spherical, spin-restricted Hartree–Fock atoms in their ground configurations, with fractional fillings.", "search": "A neutral's shapes, conformers and spins were searched with the learned potential OrbMol-v2, and then with DFT. Each ion was relaxed in its likely spins, first in def2-SVP, from the neutral's structure, from forms that the potential proposed and, with up to 8 atoms, from stretched and bent ones. It's the lowest form that any start reached, even if its bonds changed. Other isomers weren't searched for, and may lie lower.", "energies": "Differences of single points on those structures, with all electrons and scalar relativity (X2C), in x2c-TZVPPall with diffuse s, p and d functions (on H, x2c-TZVPall with a diffuse s). Each electronic state is the lowest found in ωB97X-D3(BJ), and the other methods start from it. Open shells are unrestricted, and so is a singlet where that was found to lower it. The main method is ωB97M-V, whose VV10 term is added after convergence, and B2GP-PLYP is a double hybrid. Each species has the spin that is lowest in ωB97M-V, unless all three other functionals put another lower. PBE0, and r²SCAN more so, tend to spread a hole or an extra electron too widely, which makes such ions too stable. An anion counts only if it holds its electron, in ωB97M-V and at its own structure, since the energy of one that doesn't depends on the basis.", "CCSD(T)": "On BHandHLYP's determinant of the same state, in x2c-QZVPPall with diffuse s to f functions (on H, x2c-TZVPPall with diffuse s and p). The empty orbitals are cut to the natural ones with fillings over about 10⁻⁴, and MP2 adds the rest. The valence is correlated, with the outer core of groups 1 to 12 and the filled d shell of groups 13 and 14. It isn't extrapolated to a complete basis.", "shared_terms": "Every method's value includes the same spin–orbit shift, from two-component X2C with Boettger's screening, in a split-valence basis, with 30% exact and 70% non-collinear Slater exchange, whose spin part is scaled where a transition metal's spin would otherwise change. In tests that scaling itself lowered a state by up to 0.14 eV (2% of an ionisation energy), and which states had it isn't recorded. The shift can also miss much of a degenerate level's lowering, which matters most in small radicals of heavy metals. Adiabatic values and thresholds are for 0 K, with the same unscaled zero-point energies. Vertical ones have none. An affinity is positive where the anion lies below the neutral.", "neutrals_whose_search_was_refined_in_PBE0-D3(BJ)_in_dft": ["RuF", "CO"]}, "checks_against_measurements": ["On 24 measured vertical ionisation energies of transition metals' compounds (d⁰ and d¹⁰ halides and oxides, metallocenes and two carbonyls), ωB97M-V is off by a mean of 0.22 eV (2.3%), which passes the limit of 5% that was set beforehand, as do its trends. It had no case like this one, so this counts as unchecked.", "On 23 measured adiabatic ionisation energies of transition metals' compounds (small oxides, carbonyls, Cp compounds and three monofluorides), ωB97M-V is off by a mean of 0.22 eV (2.9%), which passes the limit of 5% that was set beforehand, as do its trends. It had no case like this one, so this counts as unchecked.", "On 36 measured adiabatic electron affinities of transition metals' compounds (mostly oxides and carbonyls, with only two halides), ωB97M-V is off by a mean of 0.20 eV (9.8%), which passes the limit of 12% that was set beforehand, as do its trends. It had no case like this one, so this counts as unchecked.", "On 14 measured vertical detachment energies (two thirds of them of metal halides' closed-shell anions), ωB97M-V is off by a mean of 0.13 eV (2.7%), but that is too few to judge. It gave no value for 1 more. Its mean signed error is -2.0%, and its largest is 0.22 eV. Its differences between related molecules are 17% off, and 5 of the 5 that are clearly not zero have the right sign. The other methods' mean errors are PBE0-D3(BJ) 11.1% on 14, r²SCAN-D4 15.0% on 14, B2GP-PLYP-D3(BJ) 5.4% on 14, CCSD(T) 1.2% on 14.", "On 16 measured thresholds of dissociative ionisation (of halomethanes, three hydrides and three carbonyls), ωB97M-V is off by a mean of 0.25 eV (2.1%), which passes the limit of 3% that was set beforehand, as do its trends. It had no case like this one, so this counts as unchecked.", "Vertical affinities and the other thresholds have no check of their own."], "check_of_the_search": "120 of these molecules, of up to 25 atoms, were drawn at random and calculated again from other starts, with twice the search. Of 63 main-group ones, 59 kept their ionisation energies and adiabatic affinity within 0.05 eV (about 0.5% of an ionisation energy), and in 1 a value changed by over 0.2 eV or only one search found the ion. Of 57 with a transition metal, 54 kept their ionisation energies and adiabatic affinity within 0.05 eV (about 0.5% of an ionisation energy), and in none a value changed by over 0.2 eV or only one search found the ion.", "check_in_a_second_code": "Psi4 1.11 repeated ωB97M-V's single points for 56 small molecules drawn at random, from its own first guess and with no search for the electronic state. Of 99 adiabatic ionisation energies and affinities, 88 agree within 0.02 eV (about 0.2% of an ionisation energy, or 1% of an affinity), and 9 differ by over 0.1 eV. In 8 of those Psi4's total energies are the higher, as they would be if it stopped in a higher state. The median difference is 0.3 meV. ", "doubts": ["Some of these results are doubtful; see the notes after them."], "ionisation": {"vertical_ionisation_energy": {"eV": {"ωB97M-V": 9.5, "PBE0-D3(BJ)": 9.6, "r²SCAN-D4": 9.59, "B2GP-PLYP-D3(BJ)": 9.68, "CCSD(T)": 9.58}, "agreement": "They agree on its sign, and span 0.18 eV (2% of ωB97M-V's).", "of_which_eV": {"spin–orbit": -0.02}}, "adiabatic_ionisation_energy": {"eV": {"ωB97M-V": 8.57, "PBE0-D3(BJ)": 8.77, "r²SCAN-D4": 8.79, "B2GP-PLYP-D3(BJ)": 8.86, "CCSD(T)": 8.84}, "agreement": "They agree on its sign, and span 0.29 eV (3% of ωB97M-V's).", "of_which_eV": {"zero-point": 0.02, "spin–orbit": 0.0}}, "the_ion's_relaxation_from_the_neutral's_structure_in_ωB97M-V_eV": -0.97, "the_orbital_that_is_emptied_in_ωB97M-V": {"percent_on": {"Ru 4d": 76, "F 2p": 10, "O 2p": 7, "C 2p": 6}, "rms_radius_Å": 1.4, "without_that_electron_it_is_a": "quintet"}}, "attachment": {"vertical_electron_affinity": {"eV": {"ωB97M-V": 1.98, "PBE0-D3(BJ)": 2.01, "r²SCAN-D4": 2.1, "B2GP-PLYP-D3(BJ)": 2.2, "CCSD(T)": 2.1}, "agreement": "They agree on its sign, and span 0.22 eV (11% of ωB97M-V's).", "of_which_eV": {"spin–orbit": 0.01}}, "adiabatic_electron_affinity": {"eV": {"ωB97M-V": 2.18, "PBE0-D3(BJ)": 2.23, "r²SCAN-D4": 2.34, "B2GP-PLYP-D3(BJ)": 2.47, "CCSD(T)": 2.35}, "agreement": "They agree on its sign, and span 0.29 eV (13% of ωB97M-V's).", "of_which_eV": {"zero-point": 0.0, "spin–orbit": 0.01}}, "anion's_vertical_detachment_energy": {"eV": {"ωB97M-V": 2.48, "PBE0-D3(BJ)": 2.46, "r²SCAN-D4": 2.55, "B2GP-PLYP-D3(BJ)": 2.66, "CCSD(T)": 2.51}, "agreement": "They agree on its sign, and span 0.20 eV (8% of ωB97M-V's).", "of_which_eV": {"spin–orbit": 0.02}}, "the_ion's_relaxation_from_the_neutral's_structure_in_ωB97M-V_eV": -0.2, "the_extra_electron's_orbital_in_the_relaxed_anion_in_ωB97M-V": {"percent_on": {"Ru 4d": 100}, "rms_radius_Å": 1.1, "without_that_electron_it_is_a": "quartet"}}, "breaking": {"a_threshold_is": "The least energy that an electron has to bring, for two parts at rest in their lowest forms. An ion can appear later than that, since no barrier or rate of breaking is calculated, and attachment happens only at the molecule's resonances, which aren't calculated either. A negative threshold means that the step gives out energy. To break a bond into neutrals or an ion pair, an electron usually has to excite the molecule first, which can take several eV more than the energy given. Only the breaks that are listed were calculated, and another, such as one within a ligand or the loss of H2 or HX, may need less.", "breaks": [{"parts": [{"species": "Ru(CO)", "name": "carbonylruthenium", "spins": {"Ru(CO)": "triplet", "Ru(CO)⁺": "quartet", "Ru(CO)⁻": "doublet"}, "in_ωB97M-V_eV": {"adiabatic ionisation energy": 7.4, "adiabatic electron affinity": 0.92}}, {"species": "F", "name": "fluorine atom", "spins": {"F": "doublet", "F⁺": "triplet", "F⁻": "singlet"}, "in_ωB97M-V_eV": {"adiabatic ionisation energy": 17.43, "adiabatic electron affinity": 3.34}}], "thresholds": [{"bond dissociation energy at 0 K": "RuF(CO) → Ru(CO) + F", "eV": {"ωB97M-V": 4.32, "PBE0-D3(BJ)": 4.26, "r²SCAN-D4": 4.42, "B2GP-PLYP-D3(BJ)": 4.21, "CCSD(T)": 4.4}, "agreement": "They agree on its sign, and span 0.21 eV (5% of ωB97M-V's).", "of_which_eV": {"zero-point": -0.05, "spin–orbit": -0.01}}, {"dissociative ionisation": "e⁻ + RuF(CO) → Ru(CO)⁺ + F + 2 e⁻", "eV": {"ωB97M-V": 11.72, "PBE0-D3(BJ)": 11.85, "r²SCAN-D4": 12.22, "B2GP-PLYP-D3(BJ)": 11.89, "CCSD(T)": 11.93}, "agreement": "They agree on its sign, and span 0.50 eV (4% of ωB97M-V's).", "of_which_eV": {"zero-point": -0.05, "spin–orbit": 0.01}, "dissociation_energy_of_RuF(CO)⁺_into_these_in_ωB97M-V_eV": 3.15}, {"dissociative ionisation": "e⁻ + RuF(CO) → Ru(CO) + F⁺ + 2 e⁻", "eV": {"ωB97M-V": 21.75, "PBE0-D3(BJ)": 21.69, "r²SCAN-D4": 21.94, "B2GP-PLYP-D3(BJ)": 21.58, "CCSD(T)": 21.72}, "agreement": "They agree on its sign, and span 0.36 eV (2% of ωB97M-V's).", "of_which_eV": {"zero-point": -0.05, "spin–orbit": -0.01}, "dissociation_energy_of_RuF(CO)⁺_into_these_in_ωB97M-V_eV": 13.18}, {"dissociative attachment": "e⁻ + RuF(CO) → Ru(CO)⁻ + F", "eV": {"ωB97M-V": 3.41, "PBE0-D3(BJ)": 3.23, "r²SCAN-D4": 3.22, "B2GP-PLYP-D3(BJ)": 3.13, "CCSD(T)": 3.06}, "agreement": "They agree on its sign, and span 0.35 eV (10% of ωB97M-V's).", "of_which_eV": {"zero-point": -0.05, "spin–orbit": -0.02}, "dissociation_energy_of_RuF(CO)⁻_into_these_in_ωB97M-V_eV": 5.59}, {"dissociative attachment": "e⁻ + RuF(CO) → Ru(CO) + F⁻", "eV": {"ωB97M-V": 0.99, "PBE0-D3(BJ)": 1.04, "r²SCAN-D4": 1.13, "B2GP-PLYP-D3(BJ)": 0.85, "CCSD(T)": 1.05}, "agreement": "They agree on its sign, and span 0.28 eV (28% of ωB97M-V's).", "of_which_eV": {"zero-point": -0.05, "spin–orbit": -0.01}, "dissociation_energy_of_RuF(CO)⁻_into_these_in_ωB97M-V_eV": 3.17}, {"ion pair": "e⁻ + RuF(CO) → Ru(CO)⁺ + F⁻ + e⁻", "eV": {"ωB97M-V": 8.38, "PBE0-D3(BJ)": 8.63, "r²SCAN-D4": 8.93, "B2GP-PLYP-D3(BJ)": 8.54, "CCSD(T)": 8.58}, "agreement": "They agree on its sign, and span 0.55 eV (7% of ωB97M-V's).", "of_which_eV": {"zero-point": -0.05, "spin–orbit": 0.01}}]}, {"parts": [{"species": "RuF", "name": "ruthenium monofluoride", "spins": {"RuF": "quartet", "RuF⁺": "quintet", "RuF⁻": "quintet"}, "in_ωB97M-V_eV": {"adiabatic ionisation energy": 8.32, "adiabatic electron affinity": 1.13}}, {"species": "CO", "name": "carbon monoxide", "spins": {"CO": "singlet", "CO⁺": "doublet"}, "in_ωB97M-V_eV": {"adiabatic ionisation energy": 14.21}, "notes": ["No form of CO⁻ was found that holds its electron and lies less than 1 eV above CO, in ωB97X-D3(BJ) and without zero-point energy."]}], "thresholds": [{"bond dissociation energy at 0 K": "RuF(CO) → RuF + CO", "eV": {"ωB97M-V": 1.67, "PBE0-D3(BJ)": 2.18, "r²SCAN-D4": 2.46, "B2GP-PLYP-D3(BJ)": 2.11, "CCSD(T)": 2.06}, "agreement": "They agree on its sign, and span 0.79 eV (47% of ωB97M-V's).", "of_which_eV": {"zero-point": -0.08, "spin–orbit": -0.18}}, {"dissociative ionisation": "e⁻ + RuF(CO) → RuF⁺ + CO + 2 e⁻", "eV": {"ωB97M-V": 9.99, "PBE0-D3(BJ)": 10.39, "r²SCAN-D4": 10.62, "B2GP-PLYP-D3(BJ)": 10.32, "CCSD(T)": 10.19}, "agreement": "They agree on its sign, and span 0.63 eV (6% of ωB97M-V's).", "of_which_eV": {"zero-point": -0.07, "spin–orbit": -0.02}, "dissociation_energy_of_RuF(CO)⁺_into_these_in_ωB97M-V_eV": 1.42}, {"dissociative ionisation": "e⁻ + RuF(CO) → RuF + CO⁺ + 2 e⁻", "eV": {"ωB97M-V": 15.89, "PBE0-D3(BJ)": 16.16, "r²SCAN-D4": 16.29, "B2GP-PLYP-D3(BJ)": 16.14, "CCSD(T)": 16.06}, "agreement": "They agree on its sign, and span 0.40 eV (3% of ωB97M-V's).", "of_which_eV": {"zero-point": -0.08, "spin–orbit": -0.18}, "dissociation_energy_of_RuF(CO)⁺_into_these_in_ωB97M-V_eV": 7.31}, {"dissociative attachment": "e⁻ + RuF(CO) → RuF⁻ + CO", "eV": {"ωB97M-V": 0.55, "PBE0-D3(BJ)": 0.93, "r²SCAN-D4": 1.01, "B2GP-PLYP-D3(BJ)": 0.79, "CCSD(T)": 0.49}, "agreement": "They agree on its sign, and span 0.52 eV (95% of ωB97M-V's).", "of_which_eV": {"zero-point": -0.09, "spin–orbit": -0.02}, "dissociation_energy_of_RuF(CO)⁻_into_these_in_ωB97M-V_eV": 2.72}, {"ion pair": "e⁻ + RuF(CO) → RuF⁻ + CO⁺ + e⁻", "eV": {"ωB97M-V": 14.76, "PBE0-D3(BJ)": 14.91, "r²SCAN-D4": 14.85, "B2GP-PLYP-D3(BJ)": 14.81, "CCSD(T)": 14.49}, "agreement": "They agree on its sign, and span 0.42 eV (3% of ωB97M-V's).", "of_which_eV": {"zero-point": -0.08, "spin–orbit": -0.02}}]}], "notes": ["In ωB97M-V the lowest dissociative ionisation here is e⁻ + RuF(CO) → RuF⁺ + CO + 2 e⁻, at 9.99 eV. It's the lowest in the other methods too.", "In ωB97M-V the lowest dissociative attachment here is e⁻ + RuF(CO) → RuF⁻ + CO, at 0.55 eV. It's the lowest in the other methods too."]}, "structures": [{"species": "RuF(CO)", "spin": "quartet", "⟨S²⟩_in_ωB97M-V": 3.76, "spins_relaxed": ["doublet", "quartet"], "electronic_energies_of_other_low_spins_over_this_one_eV": {"doublet": {"ωB97M-V": 0.26, "PBE0-D3(BJ)": 0.39, "r²SCAN-D4": 0.39, "B2GP-PLYP-D3(BJ)": 0.4, "note": "This is a mixture of spins (⟨S²⟩ is 1.10 in ωB97M-V), so the pure doublet's gap may differ much."}}, "starts_relaxed": {"by the learned potential": 38, "by DFT": 10}, "in_ωB97X-D3(BJ)": {"parts": [{"part": "Ru", "count": 1, "Hirshfeld_charge_e": 0.52, "Hirshfeld_spin": 2.92}, {"part": "F", "count": 1, "distances_Å": {"Ru–F": 1.943}, "Hirshfeld_charge_e": -0.41, "Hirshfeld_spin": 0.05}, {"part": "CO", "count": 1, "distances_Å": {"Ru–C": 1.907}, "Hirshfeld_charge_e": -0.1, "Hirshfeld_spin": 0.03}], "angles_degrees": {"C–Ru–F": [180]}, "zero_point_energy_eV": 0.253, "harmonic_wavenumbers_cm⁻¹": "45 47 425 427 444 561 2126", "atoms_Å": "Ru 0.000 0.000 0.000; F 1.821 -0.162 0.660; C -1.785 0.161 -0.652; O -2.851 0.257 -1.043"}}, {"species": "RuF(CO)⁺", "spin": "triplet", "⟨S²⟩_in_ωB97M-V": 2.01, "spins_relaxed": ["singlet", "triplet", "quintet"], "electronic_energies_of_other_low_spins_over_this_one_eV": {"quintet": {"ωB97M-V": 0.09, "PBE0-D3(BJ)": 0.14, "r²SCAN-D4": 0.27, "B2GP-PLYP-D3(BJ)": 0.01}, "singlet": {"ωB97M-V": 0.36, "PBE0-D3(BJ)": 0.37, "r²SCAN-D4": 0.3, "B2GP-PLYP-D3(BJ)": 0.4, "note": "This is a mixture of spins (⟨S²⟩ is 1.00 in ωB97M-V), so the pure singlet's gap may differ much. It's probably about twice as large."}}, "starts_relaxed": {"by the learned potential": 46, "by DFT": 15}, "in_ωB97X-D3(BJ)": {"parts": [{"part": "Ru", "count": 1, "Hirshfeld_charge_e": 0.96, "Hirshfeld_spin": 1.85}, {"part": "F", "count": 1, "distances_Å": {"Ru–F": 1.804}, "Hirshfeld_charge_e": -0.17, "Hirshfeld_spin": 0.15}, {"part": "CO", "count": 1, "distances_Å": {"Ru–C": 1.903}, "Hirshfeld_charge_e": 0.21, "Hirshfeld_spin": 0.0}], "angles_degrees": {"C–Ru–F": [95]}, "zero_point_energy_eV": 0.274, "harmonic_wavenumbers_cm⁻¹": "145 377 437 446 732 2288", "atoms_Å": "Ru 0.000 0.000 0.000; F 0.922 1.194 0.989; C -1.583 1.051 -0.096; O -2.487 1.712 -0.116"}}, {"species": "RuF(CO)⁻", "spin": "triplet", "⟨S²⟩_in_ωB97M-V": 2.02, "spins_relaxed": ["singlet", "triplet", "quintet"], "electronic_energies_of_other_low_spins_over_this_one_eV": {"singlet": {"ωB97M-V": 0.31, "PBE0-D3(BJ)": 0.36, "r²SCAN-D4": 0.36, "B2GP-PLYP-D3(BJ)": 0.28, "note": "This is a mixture of spins (⟨S²⟩ is 1.00 in ωB97M-V), so the pure singlet's gap may differ much. It's probably about twice as large."}}, "starts_relaxed": {"by the learned potential": 31, "by DFT": 11}, "in_ωB97X-D3(BJ)": {"parts": [{"part": "Ru", "count": 1, "Hirshfeld_charge_e": 0.02, "Hirshfeld_spin": 2.01}, {"part": "F", "count": 1, "distances_Å": {"Ru–F": 2.036}, "Hirshfeld_charge_e": -0.51, "Hirshfeld_spin": 0.02}, {"part": "CO", "count": 1, "distances_Å": {"Ru–C": 1.793}, "Hirshfeld_charge_e": -0.51, "Hirshfeld_spin": -0.03}], "angles_degrees": {"C–Ru–F": [180]}, "zero_point_energy_eV": 0.255, "harmonic_wavenumbers_cm⁻¹": "94 95 446 499 499 592 1889", "atoms_Å": "Ru 0.000 0.000 0.000; F 1.920 -0.420 0.532; C -1.691 0.370 -0.467; O -2.807 0.614 -0.775"}}], "notes_on_the_results": {"doubts": ["ωB97M-V is 0.38 eV from CCSD(T) for RuF(CO) → RuF + CO, so the main value is unsure.", "The quintet of RuF(CO)⁺ lies too close to its triplet to be sure of its spin.", "In the reference determinant of CCSD(T), Ru(CO)⁻ is a mixture of spins (⟨S²⟩ is 1.14, against 0.75 for a pure doublet), which makes CCSD(T) and B2GP-PLYP-D3(BJ) less sure.", "In PBE0-D3(BJ), RuF(CO)⁺ at the neutral's structure slid away from the electronic state that it started in.", "The lowest state of RuF(CO)⁺ at the neutral's structure differs from the neutral's by more than one electron's orbital, so a spectrum's first strong band may be another's."]}, "run_times": ["search over shapes, conformers and spins, with the learned potential OrbMol-v2, 2 runs (3 to 4 atoms): 12 to 19 s each on 4 vCPUs (AMD EPYC, Intel Xeon).", "ωB97X-D3(BJ) relaxations of a neutral species, with its vibrations, and its single points in four functionals and with spin–orbit coupling, and its ions at that structure, its Hartree–Fock orbitals and its dipole in small fields, in PySCF, 5 runs (1 to 4 atoms): 14 to 690 s each on 4 vCPUs (AMD EPYC, Intel Xeon).", "CCSD(T) in a quadruple-zeta basis, in PySCF, 6 runs (4 atoms): 218 to 323 s each on 16 vCPUs (AMD EPYC, Intel Xeon).", "search over the ions' shapes, conformers and spins, with the learned potential OrbMol-v2, 2 runs (3 to 4 atoms): 22 to 33 s each on 4 vCPUs (AMD EPYC).", "ωB97X-D3(BJ) relaxations of a cation, with its vibrations, and its single points in four functionals and with spin–orbit coupling, in PySCF, 5 runs (1 to 4 atoms): 10 to 581 s each on 4 vCPUs (AMD EPYC, Intel Xeon).", "ωB97X-D3(BJ) relaxations of an anion, with its vibrations, and its single points in four functionals and with spin–orbit coupling, in PySCF, 4 runs (1 to 4 atoms): 13 to 579 s each on 4 vCPUs (AMD EPYC, Intel Xeon).", "CCSD(T) in a quadruple-zeta basis, in PySCF, 6 runs (2 to 3 atoms): 40 to 345 s each on 8 vCPUs (AMD EPYC, Intel Xeon).", "CCSD(T) in a quadruple-zeta basis, in PySCF, 5 runs (1 to 2 atoms): 7 to 11 s each on 4 vCPUs (AMD EPYC).", "ωB97X-D3(BJ) relaxations of an anion, in PySCF (2 atoms): 14 s on 4 vCPUs (AMD EPYC)."]}